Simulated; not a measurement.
{"formula": "Zr4Ti3", "space_group": "P6_3/m", "property": "Bader charges", "method": {"name": "r²SCAN, with Bader's analysis of an all-electron density by linearised augmented plane waves (LAPW), on the structure that was relaxed by PAW", "program": "The DFT code, after a first analysis in the DFT code", "known_error": "LAPW is used since a first analysis by PAW showed a very flat density between the atoms. There a small change of the density can create, remove or multiply the electrons outside the atoms, and the DFT code warns that even a small error or strain can change an atom's charge by over 1 e. We give no figure for LAPW's own error, and these values are for one functional, one volume and one k-mesh, and for its default basis. A larger basis can still change or remove a faint maximum."}, "notes": ["Sites are numbered by element in the order of the structure's list, and are given only where an element's atoms differ by 0.05 e or more.", "A Bader charge is not an oxidation state: in a salt it's usually smaller, and in an alloy it also counts how the atoms share the space.", "Our own script averages the atoms' charges, and gives any maximum of the density on a bond between two like atoms of a non-metal or metalloid to those atoms.", "Electrons between the atoms, as in an electride, count as an atom's unless the density has a maximum there."], "values": {"mean_charges_e": {"Zr": -0.11, "Ti": 0.18}, "charges_of_unlike_sites_e": {"Zr1": 0.26, "Zr2": -0.24}, "mean_basin_volumes_Å3": {"Zr": 23.2, "Ti": 17.6}, "electrons_outside_the_atoms_per_formula_unit": 0.09}, "structure": {"cell": {"a": 8.267, "c": 4.924}, "sites": [["Zr", "2c", "1/3", "2/3", 0.25], ["Zr", "6h", 0.045, 0.2479, 0.25], ["Ti", "6h", 0.4884, 0.3914, 0.25]], "relaxed_in": "r²SCAN", "starting_structure": "a calculated one from the Open Quantum Materials Database"}, "ground_state": {"method": "r²SCAN", "program": "dft", "energy_above_hull_meV_per_atom": 53, "magnetic_order": "none"}, "notes_on_the_results": {"notes": ["The density has maxima away from the nuclei, whose 0.09 electrons per formula unit belong to no atom.", "Those maxima are faint: on the way to a nearby nucleus the density falls by at most 0.023%. The charges of a formula unit's atoms add up to the electrons outside the atoms, and so depend on them too.", "A run by PAW on the same build, with a cutoff of 700 eV, has 0.09 electrons per formula unit outside the atoms, and the same charges within 0.01 e."]}, "run_times": {"this_property": ["r²SCAN single point with Bader charges (14 atoms, 360 k-points): 34 s on 16 vCPUs (AMD EPYC).", "r²SCAN all-electron LAPW single point with Bader charges (14 atoms, 360 k-points): 4.5 min on 4 vCPUs (Intel Xeon).", "r²SCAN single point with Bader charges (14 atoms, 360 k-points, 700 eV cutoff): 39 s on 4 vCPUs (Intel Xeon).", "Together these used 30 vCPU-minutes."]}}